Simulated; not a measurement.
{"formula": "Bi2S3", "space_group": "Pnma", "property": "the electronic permittivity and Born charges in a chosen functional, on the same structure", "method": {"name": "the electrons' response, starting from the crystal as relaxed in r²SCAN+rVV10", "program": "our DFT code", "settings": {"functional": "hse06"}, "as_run": ["Our DFT code calculated the response to a field by perturbation theory in HSE06, on the structure from r²SCAN+rVV10."], "in_general": "Perturbation theory in the chosen functional, with no U, gives the electrons' response to a uniform field, with local fields and exchange and correlation. The structure and magnetic order stay the ground state's, so a difference between functionals is the electrons' alone. Against about 20 crystals' measurements, the mean permittivity in PBEsol was typically 10% high, in r²SCAN 4% high and in HSE06 2% off, more at narrow gaps. Our DFT code, or in a repeat VASP, gives the permittivity and the Born charges, and our own scripts impose the crystal's symmetry and the charges' sum rule, and take square roots for the indices."}, "notes": ["Our DFT code calculated the response to a field by perturbation theory in HSE06, on the structure from r²SCAN+rVV10."], "caution": "Some of these results are doubtful; see the notes after them.", "values": {"electronic_permittivity_in_HSE06": null, "refractive_index_in_HSE06": null, "birefringence_in_HSE06": null}, "structure": {"cell": {"a": 11.361, "b": 3.987, "c": 11.076}, "sites": [["Bi", "4c", 0.0132, 0.25, 0.1742], ["Bi", "4c", 0.3393, 0.25, 0.9672], ["S", "4c", 0.0491, 0.25, 0.6286], ["S", "4c", 0.2141, 0.25, 0.3067], ["S", "4c", 0.3784, 0.25, 0.5573]], "relaxed_in": "r²SCAN+rVV10", "starting_structure": "a measured one from the Crystallography Open Database"}, "notes_on_the_results": {"notes": ["This tool's values are printed only as calculated, and are too unsure to count as results. The response to a field didn't converge with the k-points of our usual mesh, nor with those of a finer one.", "Electronic permittivity ε∞, with the ions held: 8.82 along a, 12.08 along b and 11.76 along c, with a mean of 10.88. Well below the gap and above the vibrations, the mean gives a refractive index of 3.299, and the birefringence is 0.507. Light that passes straight through the layers has indices of 3.429 and 3.476, which differ by 0.047.", "Born charges in e, as means over directions: Bi1 +5.38 (principal values +3.30, +5.59 and +7.25), Bi2 +4.91 (principal values +3.70, +4.37 and +6.66), S1 −3.53 (principal values −4.35, −4.11 and −2.13), S2 −3.16 (principal values −3.69, −3.65 and −2.14), S3 −3.60 (principal values −4.49, −4.20 and −2.11)."]}, "run_times": {"this_calculation": ["Our DFT code, HSE06 single point (20 atoms, 12 k-points): 77 s on 16 vCPUs (Intel Xeon).", "Our DFT code, HSE06 DFPT permittivity and Born charges with their ground state, 2 runs (20 atoms): 11 min (12 k-points) and 24 min (32 k-points) on 32 vCPUs (AMD EPYC).", "Our DFT code, r²SCAN DFPT permittivity and Born charges with their ground state, 3 runs (20 atoms): from 64 s (12 k-points) to 20 min (32 k-points, 160-point k-mesh for the field's response in a reduced basis) on 16 vCPUs, summing to 24 min.", "Together these used 26 vCPU-hours."]}}